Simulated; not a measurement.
{"material": "amorphous SiO₂/largely crystalline HfO₂ with an oxide layer of 75% Mg and 25% Ca", "family": "dipole layers between amorphous silica and largely crystalline hafnia", "design": {"dopant": "Mg", "codopant": "Ca", "share": 25}, "added_cations_1e14_per_cm2": {"Ca": 1.81, "Mg": 5.44}, "method": "Learned potentials made this structure. NEP89 quenched the two films, and PET-MAD relaxed them, and then, with every mass set to 25 u, melted the middle of the stack at 5000 K, held it at 3200 K for 4.5 ps, cooled it to 1400 K in 9 ps and then to 100 K, and relaxed it. r²SCAN at 500 eV (PAW, Γ point, dipole correction) then relaxed it for up to 12 steps, towards 0.12 eV/Å. Atoms tagged 0 stayed where the potentials put them, and those tagged 2 moved as one body. The undoped stacks' and crystalline oxides' values were calculated beforehand in the DFT code, with the same PAW files. A threshold shift is the vacuum step of a blank, which is the same stack with a layer of HfO₂, less this stack's.", "check_against_measurements": "This method missed its check: for six elements, differences between mean shifts were 0.32 V off, where 0.25 was allowed and predicting no change gives 0.44. That supports a large change's direction, and not its size. The other quantities are unchecked. No measured shift was compared for Ca.", "limits": "There is no silicon channel, gate metal or fixed charge, and the layer was put at the interface by hand. The potentials have no explicit long-range electrostatics. PET-MAD's energies favour large dipoles more than r²SCAN's do, so it probably exaggerates differences between layers. The slab's free faces can set its gap. The melt's height is fixed by an assumed volume for each oxide, which the added thickness mostly repeats.", "note": "This is one small glass. Its step scatters from glass to glass by 0.6 to 1.2 V, depending on the layer, so only the mean of many is a prediction. A state's shares are as the DFT code divides it among the atoms, and another division would give other shares.", "zero_of_the_shifts": "The blank only adds HfO₂ to HfO₂, which should shift nothing, yet its vacuum step lies 0.26 ± 0.05 V from that of the stack with no layer, for an unknown cause. So the zero of these shifts is unsure by about that much, and those from the blank were mostly more negative than the measured ones.", "threshold_shift_of_all_cells_V": {"mean": -0.391, "standard_error": 0.074, "cells": 128, "mean_from_the_stack_with_no_layer": -0.126}, "r2SCAN": {"vacuum_step_hafnia_less_silica_eV": -1.76, "slab_gap_eV": 3.604, "highest_filled_state_shares": {"Si": 0.05, "O": 0.93, "Hf": 0.0, "Mg": 0.01, "Ca": 0.0}, "lowest_empty_state_shares": {"Si": 0.0, "O": 0.39, "Hf": 0.61, "Mg": 0.0, "Ca": 0.0}, "threshold_shift_V": -0.073, "largest_force_left_eV_per_angstrom": 0.076, "dopants": {"Ca": {"effective_coordination_number": 4.48, "oxygen_bond_angstrom": 2.345, "share_of_its_oxygens_on_Si": 0.89, "share_of_its_oxygens_on_Hf": 0.22}, "Mg": {"effective_coordination_number": 4.11, "oxygen_bond_angstrom": 2.018, "share_of_its_oxygens_on_Si": 0.65, "share_of_its_oxygens_on_Hf": 0.61}}, "Si_O_Si_bridges": 38, "oxygens_on_one_Si": 20, "O_O_bonds": 0}, "structure_from_the_learned_potentials": {"cell_angstrom": [10.5, 10.5, 29.0], "elements": "Si O O O O Si O Si O O O O O O O O Si O O O O Si Si O Si Si Si Si O O O O O O O O O Si O O O Si Si O O O Si O Si Si Si Si O O Si O O O O O O O Si Si O O Si Si O Si O O Hf O O O Hf O O Hf O Hf Hf Hf O O O Hf Hf Hf O O O O O O O O O O O Hf O Hf Hf O O O Hf Hf O Hf O Hf O O O O O Hf Hf O O O O O Hf O O O O Hf Hf O Hf O O O O O O O Hf Hf Mg O O O Ca Mg Mg O Ca Mg O O Mg O O Mg", "tags": "1111100110011010000000000111011101111111110010011001101101101011000000012121111111212112121212121221222211211111112122222122211122122111222212221111111111111111", "positions_angstrom": [[1.678, 9.631, 11.702], [6.562, 5.546, 9.635], [8.365, 9.888, 13.369], [2.146, 8.103, 11.488], [4.23, 0.176, 10.688], [8.188, 0.898, 7.129], [1.486, 5.811, 5.481], [4.376, 10.498, 12.305], [1.425, 5.803, 12.779], [5.612, 6.841, 7.477], [10.018, 4.666, 8.74], [8.05, 3.259, 10.275], [8.698, 4.061, 17.71], [2.063, 1.444, 8.1], [8.673, 9.166, 10.763], [3.98, 1.221, 6.152], [5.26, 0.381, 6.723], [0.76, 6.857, 7.796], [5.217, 0.581, 8.323], [10.128, 4.132, 6.233], [8.543, 2.496, 7.456], [6.962, 6.324, 8.276], [1.515, 7.2, 6.39], [6.756, 0.891, 6.317], [4.861, 9.972, 9.431], [2.578, 6.873, 12.486], [9.466, 2.484, 10.719], [9.065, 10.036, 14.895], [9.312, 0.175, 6.155], [3.883, 2.332, 15.547], [5.645, 1.258, 17.259], [3.983, 6.111, 11.883], [3.102, 7.544, 6.603], [0.196, 9.745, 12.35], [5.239, 9.161, 12.633], [2.755, 10.379, 12.675], [6.246, 9.275, 10.009], [0.282, 2.28, 14.993], [1.586, 10.392, 10.279], [10.333, 1.728, 9.517], [7.944, 5.534, 11.796], [4.342, 0.978, 16.334], [1.259, 4.335, 6.194], [4.125, 8.691, 8.738], [1.597, 5.592, 10.031], [7.865, 5.227, 7.41], [2.407, 1.551, 6.47], [8.872, 8.134, 17.526], [9.624, 7.438, 16.217], [0.943, 5.465, 8.617], [9.067, 4.085, 7.489], [7.759, 9.165, 9.417], [4.904, 1.223, 13.128], [0.387, 9.993, 8.02], [9.184, 10.157, 11.966], [9.844, 3.597, 14.79], [1.448, 0.438, 5.774], [8.95, 1.193, 11.594], [3.243, 3.524, 12.121], [7.754, 7.709, 8.708], [10.346, 3.5, 11.561], [8.077, 10.421, 8.475], [7.182, 4.533, 10.825], [4.443, 4.556, 12.325], [0.643, 8.482, 5.837], [5.111, 9.277, 6.398], [0.287, 9.986, 6.396], [4.492, 8.036, 7.281], [2.027, 2.975, 5.736], [0.948, 0.635, 9.021], [1.867, 4.512, 7.697], [1.357, 2.137, 13.869], [8.407, 9.671, 21.981], [6.047, 4.61, 16.438], [4.526, 9.664, 23.467], [8.293, 1.051, 17.873], [9.499, 0.956, 19.366], [1.007, 2.506, 16.486], [4.451, 10.098, 15.493], [2.2, 6.175, 17.944], [5.87, 9.622, 18.953], [4.9, 7.922, 19.431], [0.572, 0.91, 23.078], [3.498, 8.085, 15.652], [7.292, 0.922, 21.698], [1.206, 7.684, 18.928], [0.393, 6.508, 16.686], [5.823, 0.917, 23.092], [4.846, 4.539, 19.425], [3.164, 6.155, 21.987], [3.441, 9.728, 19.854], [1.717, 9.657, 23.505], [9.039, 6.188, 19.795], [4.526, 6.159, 23.469], [5.895, 6.21, 19.237], [1.718, 6.155, 23.506], [3.244, 0.86, 17.689], [6.971, 6.171, 23.519], [1.721, 2.656, 23.505], [3.329, 6.084, 19.802], [4.576, 4.415, 21.504], [0.574, 7.908, 23.082], [4.572, 0.912, 21.506], [0.573, 4.408, 23.081], [2.127, 9.455, 18.252], [7.637, 9.905, 15.692], [4.529, 2.667, 23.46], [5.531, 7.765, 15.772], [1.974, 2.781, 18.176], [9.765, 8.031, 19.359], [9.914, 8.681, 15.198], [4.804, 1.015, 19.286], [0.454, 2.397, 19.335], [9.689, 4.254, 19.361], [9.819, 0.922, 21.494], [3.338, 2.506, 19.81], [9.823, 7.916, 21.498], [4.576, 7.907, 21.509], [9.776, 9.671, 23.452], [5.823, 4.417, 23.094], [8.409, 6.171, 21.987], [1.015, 4.638, 18.46], [7.294, 7.919, 21.701], [6.972, 2.668, 23.514], [6.969, 9.669, 23.511], [8.562, 9.604, 19.882], [4.288, 4.364, 15.792], [6.952, 7.414, 13.717], [2.045, 0.907, 21.69], [9.777, 6.166, 23.46], [5.86, 2.806, 19.254], [8.407, 2.672, 21.983], [3.162, 9.658, 21.988], [0.369, 10.076, 18.813], [6.263, 9.058, 14.403], [3.508, 4.252, 17.834], [9.821, 4.419, 21.498], [2.05, 7.906, 21.697], [7.294, 4.424, 21.703], [2.046, 4.407, 21.692], [8.507, 2.71, 19.964], [9.78, 2.667, 23.454], [5.825, 7.915, 23.096], [3.162, 2.659, 21.983], [9.773, 4.755, 16.297], [3.074, 7.638, 13.83], [5.766, 4.1, 11.513], [8.713, 6.276, 15.525], [6.227, 7.252, 11.656], [3.17, 2.063, 13.485], [6.762, 6.202, 15.32], [3.617, 7.892, 17.888], [9.733, 5.14, 13.088], [7.22, 2.718, 17.715], [4.797, 4.71, 13.915], [9.845, 0.901, 15.091], [1.598, 4.315, 11.425], [1.977, 9.14, 16.352], [3.119, 6.061, 16.099], [7.418, 9.839, 17.68]]}, "structure_after_r2SCAN": {"cell_angstrom": [10.5, 10.5, 29.0], "elements": "Si O O O O Si O Si O O O O O O O O Si O O O O Si Si O Si Si Si Si O O O O O O O O O Si O O O Si Si O O O Si O Si Si Si Si O O Si O O O O O O O Si Si O O Si Si O Si O O Hf O O O Hf O O Hf O Hf Hf Hf O O O Hf Hf Hf O O O O O O O O O O O Hf O Hf Hf O O O Hf Hf O Hf O Hf O O O O O Hf Hf O O O O O Hf O O O O Hf Hf O Hf O O O O O O O Hf Hf Mg O O O Ca Mg Mg O Ca Mg O O Mg O O Mg", "tags": "1111100110011010000000000111011101111111110010011001101101101011000000012121111111212112121212121221222211211111112122222122211122122111222212221111111111111111", "positions_angstrom": [[1.618, 9.619, 11.701], [6.592, 5.549, 9.668], [8.273, 9.799, 13.354], [2.15, 8.106, 11.545], [4.232, 0.227, 10.674], [8.188, 0.898, 7.129], [1.486, 5.811, 5.481], [4.299, 10.53, 12.291], [1.357, 5.812, 12.823], [5.612, 6.841, 7.477], [10.018, 4.666, 8.74], [8.042, 3.271, 10.402], [8.263, 3.842, 17.858], [2.063, 1.444, 8.1], [8.653, 9.161, 10.77], [3.98, 1.221, 6.152], [5.26, 0.381, 6.723], [0.76, 6.857, 7.796], [5.217, 0.581, 8.323], [10.128, 4.132, 6.233], [8.543, 2.496, 7.456], [6.962, 6.324, 8.276], [1.515, 7.2, 6.39], [6.756, 0.891, 6.317], [4.861, 9.972, 9.431], [2.516, 6.89, 12.581], [9.467, 2.458, 10.775], [8.733, 9.912, 14.942], [9.312, 0.175, 6.155], [3.613, 2.222, 15.719], [5.265, 0.999, 17.464], [3.933, 6.111, 12.072], [3.102, 7.544, 6.603], [0.151, 9.691, 12.366], [5.07, 9.143, 12.601], [2.668, 10.45, 12.635], [6.24, 9.281, 10.016], [0.015, 2.121, 15.138], [1.567, 10.357, 10.268], [10.326, 1.715, 9.551], [7.956, 5.569, 11.876], [3.95, 0.843, 16.523], [1.259, 4.335, 6.194], [4.125, 8.691, 8.738], [1.606, 5.567, 10.035], [7.865, 5.227, 7.41], [2.407, 1.551, 6.47], [8.38, 7.994, 17.678], [9.116, 7.283, 16.368], [0.943, 5.465, 8.617], [9.067, 4.085, 7.489], [7.753, 9.167, 9.419], [4.793, 1.176, 13.245], [0.387, 9.993, 8.02], [9.138, 10.121, 12.007], [9.62, 3.473, 14.9], [1.448, 0.438, 5.774], [8.94, 1.169, 11.645], [3.215, 3.554, 12.418], [7.754, 7.709, 8.708], [10.393, 3.446, 11.613], [8.077, 10.421, 8.475], [7.17, 4.571, 10.914], [4.433, 4.589, 12.58], [0.643, 8.482, 5.837], [5.111, 9.277, 6.398], [0.287, 9.986, 6.396], [4.492, 8.036, 7.281], [2.027, 2.975, 5.736], [0.948, 0.635, 9.021], [1.867, 4.512, 7.697], [1.163, 1.989, 14.078], [7.912, 9.476, 22.16], [5.518, 4.594, 16.791], [4.031, 9.469, 23.646], [7.876, 0.827, 18.027], [9.044, 0.743, 19.542], [0.648, 2.299, 16.669], [4.025, 9.999, 15.626], [1.695, 6.005, 18.077], [5.402, 9.432, 19.149], [4.423, 7.74, 19.624], [0.077, 0.714, 23.257], [3.118, 7.942, 15.852], [6.797, 0.727, 21.876], [0.729, 7.508, 19.086], [-0.121, 6.335, 16.855], [5.328, 0.722, 23.27], [4.348, 4.374, 19.583], [2.669, 5.96, 22.166], [2.958, 9.542, 20.031], [1.222, 9.462, 23.684], [8.556, 6.0, 19.961], [4.031, 5.963, 23.647], [5.411, 6.031, 19.494], [1.224, 5.959, 23.684], [2.84, 0.708, 17.849], [6.476, 5.975, 23.698], [1.226, 2.46, 23.683], [2.834, 5.887, 19.973], [4.081, 4.219, 21.682], [0.079, 7.712, 23.261], [4.077, 0.717, 21.685], [0.078, 4.212, 23.26], [1.66, 9.274, 18.414], [7.248, 9.846, 15.66], [4.034, 2.471, 23.639], [5.145, 7.7, 15.957], [1.512, 2.625, 18.385], [9.275, 7.844, 19.513], [9.475, 8.517, 15.359], [4.33, 0.806, 19.48], [-0.033, 2.223, 19.511], [9.216, 4.067, 19.524], [9.324, 0.726, 21.673], [2.845, 2.319, 19.999], [9.328, 7.721, 21.677], [4.081, 7.712, 21.688], [9.281, 9.476, 23.631], [5.328, 4.222, 23.272], [7.914, 5.975, 22.165], [0.549, 4.47, 18.663], [6.799, 7.724, 21.88], [6.477, 2.473, 23.692], [6.474, 9.473, 23.689], [8.111, 9.412, 20.083], [3.888, 4.262, 15.97], [6.556, 7.375, 13.85], [1.55, 0.712, 21.869], [9.283, 5.97, 23.638], [5.344, 2.613, 19.45], [7.912, 2.476, 22.161], [2.667, 9.463, 22.167], [-0.091, 9.886, 18.978], [5.792, 8.982, 14.516], [3.021, 4.096, 17.973], [9.326, 4.224, 21.676], [1.555, 7.71, 21.876], [6.799, 4.229, 21.881], [1.551, 4.211, 21.87], [8.006, 2.515, 20.117], [9.285, 2.472, 23.633], [5.33, 7.719, 23.274], [2.667, 2.464, 22.162], [9.219, 4.587, 16.393], [2.938, 7.656, 13.951], [5.751, 4.221, 11.691], [8.194, 6.129, 15.685], [6.191, 7.277, 11.71], [2.973, 1.922, 13.612], [6.246, 6.057, 15.345], [3.16, 7.698, 18.066], [9.714, 5.011, 13.155], [6.821, 2.484, 18.054], [4.79, 4.781, 14.185], [9.551, 0.756, 15.205], [1.63, 4.333, 11.464], [1.569, 8.982, 16.512], [2.652, 5.925, 16.222], [6.87, 9.72, 17.697]]}, "run_times": ["melt and quench of 2 cells with the learned potential PET-MAD, 64 runs (160 atoms): 2,763 to 6,867 s each on 4 vCPUs (AMD EPYC).", "r²SCAN relaxation, 128 runs (160 atoms): 96 to 1,149 s each on 16 vCPUs (AMD EPYC, Intel Xeon).", "HSE06 single point, 4 runs (160 atoms): 396 to 776 s each on 16 vCPUs (AMD EPYC, Intel Xeon)."]}